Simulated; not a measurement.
{"formula": "K3TaTe2S2", "space_group": "Fmm2", "property": "refractive index and optical absorption", "method": {"name": "r²SCAN+rVV10 by independent particles, moved to HSE06's gap, without excitons, local fields, phonons or spin–orbit coupling", "program": "dft", "known_error": "In our tests on 54 crystals with direct gaps over 1.2 eV, it missed the refractive index measured below the gap by 3% on average, while Abbe numbers were about a quarter too high, and absorption near the edge was often only half the measured."}, "notes": ["If p, d or f levels of Te form a band edge, spin–orbit coupling mixes them, which can shrink the spread between polarisations.", "The onsets share the error of HSE06's gap. In our tests on 150 semiconductors to which it gave 1 to 4 eV, HSE06 missed the measured gap by 0.3 eV on average, and was up to about 1 eV too narrow in ionic ones.", "Coordinates of k are in the reciprocal axes of the conventional cell.", "The remaining notes are on the crystal's structure and ground state.", "The gap in r²SCAN+rVV10 is typically 20 to 30% too narrow, by our tests."], "caution": "Some of these results are doubtful; see the notes after them.", "structure": {"cell": {"a": 10.708, "b": 11.998, "c": 8.454}, "sites": [["K", "4a", 0, 0, 0], ["K", "8b", 0.25, 0.25, 0.106], ["Ta", "4a", 0, 0, 0.5279], ["Te", "8c", 0, 0.1836, 0.3528], ["S", "8d", 0.1706, 0, 0.6824]], "relaxed_in": "r²SCAN+rVV10", "starting_structure": "a calculated one from the Open Quantum Materials Database"}, "values": {"refractive_index_at_long_wavelengths": 2.19, "electronic_permittivity": 4.8, "refractive_index_at_589_nm": 2.41, "refractive_index_at_589_nm_by_polarisation": {"along a": 2.26, "along b": 2.6, "along c": 2.36}, "birefringence_at_long_wavelengths": 0.153, "birefringence_at_589_nm": 0.341, "abbe_number": null, "onset_of_direct_absorption_at_1_per_μm_eV": 2.39, "onset_above_band_gap_eV": 0.02, "onset_of_direct_absorption_at_10_per_μm_eV": 2.98, "direct_absorption_at_589_nm_per_μm": 0, "efficiency_of_an_ideal_solar_cell_0.5_μm_thick_by_direct_absorption_percent": 14.4}, "ground_state": {"method": "r²SCAN+rVV10", "program": "dft", "energy_above_hull_meV_per_atom": 31, "magnetic_order": "none"}, "notes_on_the_results": {"notes": ["Every transition is moved up by 0.46 eV, which makes the least direct gap 2.37 eV, as in HSE06. That is also its band gap.", "The transition across r²SCAN+rVV10's least direct gap, at the zone-boundary point k = (0, 0, 1), is allowed: its Kane energy 2|p|²/m is 1.07 eV, as a mean over polarisations (0.00 along a, 3.2 along b and 0.00 along c).", "Some polarisation reaches 1 per μm at 2.37 eV, and at 2.80 eV all of them do, a spread of 0.44 eV. By axis, it is first reached at 2.76 eV along a, 2.37 eV along b and 2.80 eV along c.", "Up to 9 eV, the mean ε₂, smoothed by 0.1 eV, has 5 peaks, of which the lowest in energy and the most prominent are 4.7 at 3.5 eV, 5.4 at 4.4 eV, 4.9 at 5.2 eV and 5.9 at 7.0 eV.", "The mean index rises by 0.2739 from 656 to 486 nm, for an Abbe number of 5.2, which doesn't count, since the crystal absorbs at or near those wavelengths.", "Sunlight (AM1.5G) offers 8.0 mA/cm² above the band gap of 2.37 eV, of which a film 500 nm thick on a mirror, with no reflection at its front, absorbs 7.6. With only the radiative loss of a perfect absorber with that gap, a film's efficiency would be 14.4%.", "Spin–orbit coupling, which is left out, narrows the least direct gap by 0.08 eV, and may move the onsets by as much."]}, "run_times": {"this_property": ["HSE06 single point with band energies (8 atoms, 45 k-points, bands at 3 k-points): 30 s on 16 vCPUs (Intel Xeon).", "r²SCAN+rVV10 single point with independent-particle optics (8 atoms, 4×4×4 k-mesh, 94 bands, k·p interpolation between the k-points): 52 s on 4 vCPUs (Intel Xeon).", "r²SCAN+rVV10 single point with independent-particle optics (8 atoms, 4×4×4 k-mesh, 1 k-point for the optics, 22 empty bands): 21 s on 4 vCPUs (AMD EPYC).", "Together these used 13 vCPU-minutes."]}}